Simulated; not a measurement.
{"formula": "Ag8Zn3Al2", "space_group": "C2/m", "property": "Bader charges", "method": {"name": "r²SCAN, with Bader's analysis of the density", "program": "our DFT code", "known_error": "In our tests on over 100 crystals, our DFT code's and VASP's mean charges of an element differed by 0.01 e in the median, and by about 0.3 e at most, in perchlorates, where our DFT code's match a calculation with all the electrons."}, "notes": ["Sites are numbered by element in the order of the structure's list, and are given only where an element's atoms differ by 0.05 e or more.", "A Bader charge is not an oxidation state: in a salt it's usually smaller, and in an alloy it also counts how the atoms share the space.", "Our own script averages the atoms' charges, and gives any maximum of the density on a bond between two like atoms of a non-metal or metalloid to those atoms.", "Electrons between the atoms, as in an electride, count as an atom's unless the density has a maximum there."], "structure": {"cell": {"a": 11.325, "b": 7.455, "c": 5.412, "beta": 99.35}, "sites": [["Ag", "4i", 0.1971, 0, 0.2987], ["Ag", "4i", 0.4107, 0, 0.6356], ["Ag", "8j", 0.1211, 0.3113, 0.9241], ["Zn", "2a", 0, 0, 0], ["Zn", "4h", 0, 0.173, 0.5], ["Al", "4i", 0.1972, 0, 0.779]], "relaxed_in": "r²SCAN", "starting_structure": "a calculated one from the Alexandria database"}, "values": {"mean_charges_e": {"Ag": -0.36, "Zn": 0.12, "Al": 1.26}, "charges_of_unlike_sites_e": {"Ag1": -0.39, "Ag2": -0.25, "Ag3": -0.4}, "mean_basin_volumes_Å3": {"Ag": 20.0, "Zn": 14.7, "Al": 10.4}}, "ground_state": {"method": "r²SCAN", "program": "our DFT code", "energy_above_hull_meV_per_atom": 85, "magnetic_order": "none"}, "run_times": {"this_property": ["Our DFT code, r²SCAN single point with Bader charges (13 atoms, 432 k-points): 16 s on 16 vCPUs (AMD EPYC)."]}}